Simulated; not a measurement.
{"formula": "NaGdTiO4", "space_group": "Pbcm", "property": "lattice thermal conductivity", "of": {"temperature_K": 300}, "method": {"name": "harmonic phonons by finite displacements in r²SCAN", "program": "Our DFT code for the forces and phonopy 4.13 for the interpolation, with our own scripts for the force constants and sums", "known_error": "In our tests of r²SCAN, 11 of 136 crystals with a measured structure had an imaginary mode, and in 7 crystals whose lowest mode was at 20i to 73i cm⁻¹, VASP's lay within 9 cm⁻¹ of it."}, "notes": ["The remaining notes are on the crystal's structure and ground state.", "In a wide-gap oxide of Ti, V, Nb, Ta, Mo or W, the gap in r²SCAN is typically 0 to 15% below the measured edge of absorption, by our tests.", "r²SCAN can choose the wrong magnetic order, or give one to a crystal that really has none."], "caution": "Some of these results are doubtful; see the notes after them.", "structure": {"cell": {"a": 12.571, "b": 5.353, "c": 5.252}, "sites": [["Na", "4d", 0.0854, 0.0016, 0.25], ["Gd", "4d", 0.3929, 0.0203, 0.25], ["Ti", "4d", 0.2329, 0.5073, 0.25], ["O", "4c", 0.2564, 0.25, 0], ["O", "4c", 0.7181, 0.25, 0], ["O", "4d", 0.0951, 0.5399, 0.25], ["O", "4d", 0.4334, 0.4417, 0.25]], "relaxed_in": "r²SCAN", "starting_structure": "a calculated one from the Materials Project"}, "values": {"conductivity_W_per_m_K": null}, "ground_state": {"method": "r²SCAN", "program": "our DFT code", "energy_above_hull_meV_per_atom": 13, "magnetic_order": "antiferromagnetic"}, "notes_on_the_results": {"notes": ["No conductivity was calculated, since the Boltzmann equation needs every phonon to be real.", "There are imaginary modes at 4 of the 8 wavevectors that were calculated. The lowest calculated mode is 82i cm⁻¹ at Γ. It has 63% of its kinetic energy on O and 36% on Gd, and moves the atoms mostly along c. O moves furthest. So the crystal would distort at 0 K, unless zero-point motion prevents it. Heat can make such a structure stable, which harmonic phonons can't show."]}, "run_times": {"this_property": ["Our DFT code, r²SCAN single point, 113 runs (spin-polarised): from 28 s (28 atoms, 64 k-points) to 2.8 min (56 atoms, 32 k-points) on 16 vCPUs, summing to 2.5 h.", "Our DFT code, PBEsol single point (28 atoms, 36 k-points, spin-polarised): 48 s on 4 vCPUs (Intel Xeon 6975P-C).", "Our DFT code, PBEsol single point (28 atoms, 100 k-points, spin-polarised): 35 s on 16 vCPUs (AMD EPYC).", "Our DFT code, PBEsol relaxation (28 atoms, 36 k-points, spin-polarised, 6 steps): 67 s on 4 vCPUs (Intel Xeon 6975P-C).", "Our DFT code, PBEsol single point with band energies (28 atoms, 100 k-points, bands at 71 k-points, spin-polarised): 6 s on one H100 GPU.", "Our DFT code, PBEsol single point with band energies (28 atoms, 100 k-points, bands at 25 k-points, spin-polarised): 44 s on 16 vCPUs (AMD EPYC).", "Our DFT code, PBEsol DFPT permittivity and Born charges with their ground state (28 atoms, 48 k-points, 192-point k-mesh for the field's response in a reduced basis, spin-polarised): 6.6 min on 16 vCPUs (AMD EPYC).", "phonopy, phonon spectrum and thermal properties from given force constants (28 atoms): 14 s on 4 vCPUs (Intel Xeon).", "phonopy, phonon density of states from given force constants (28 atoms): 2 s on 4 vCPUs (Intel Xeon).", "Together these used 43 vCPU-hours and 6 s of an H100."]}}